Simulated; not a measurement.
{"formula": "Li2Pb9(P4O13)2(P2O7)2", "space_group": "P-1", "property": "refractive index and optical absorption", "method": {"name": "r²SCAN with spin–orbit coupling, by independent particles, with the shift that would give HSE06's gap without the coupling, and without excitons, local fields or phonons", "program": "dft", "known_error": "In our tests it missed 15 measured gaps of compounds of Tl, Pb or Bi by 0.4 eV on average, mostly too low, and eight refractive indices were 4% too high."}, "notes": ["Each transition is smeared by 0.1 eV, which limits how well an onset is placed.", "The remaining notes are on the crystal's structure and ground state.", "The gap in r²SCAN is typically 20 to 30% too narrow, by our tests.", "With spin–orbit coupling a gap in r²SCAN is usually too narrow, so it needn't be nearer the real one than the gap without."], "caution": "The crystal's structure or ground state is in some doubt; see the notes after the results.", "structure": {"cell": {"a": 7.367, "b": 7.736, "c": 15.548, "alpha": 80.48, "beta": 85.95, "gamma": 79.95}, "sites": [["Li", "2i", -0.0053, 0.4811, 0.3101], ["Pb", "1a", 0, 0, 0], ["Pb", "2i", 0.1617, 0.9745, 0.2498], ["Pb", "2i", 0.2381, 0.6399, 0.4955], ["Pb", "2i", 0.3896, 0.3077, 0.0073], ["Pb", "2i", 0.4164, 0.6817, 0.751], ["P", "2i", 0.0348, 0.6045, 0.878], ["P", "2i", 0.1847, 0.0387, 0.5903], ["P", "2i", 0.2044, 0.6365, 0.1497], ["P", "2i", 0.2753, 0.2652, 0.4257], ["P", "2i", 0.3242, 0.042, 0.8411], ["P", "2i", 0.3894, 0.265, 0.6746], ["O", "2i", 0.0005, 0.1453, 0.6102], ["O", "2i", 0.0377, 0.659, 0.7801], ["O", "2i", 0.0398, 0.5845, 0.1], ["O", "2i", 0.0913, 0.3906, 0.4274], ["O", "2i", 0.1015, 0.2626, 0.0752], ["O", "2i", 0.1381, 0.6485, 0.2432], ["O", "2i", 0.1508, 0.9847, 0.8176], ["O", "2i", 0.204, 0.842, 0.6146], ["O", "2i", 0.2267, 0.5654, 0.9149], ["O", "2i", 0.2361, 0.8179, 0.1016], ["O", "2i", 0.2461, 0.0801, 0.4906], ["O", "2i", 0.2597, 0.4313, 0.6433], ["O", "2i", 0.3094, 0.088, 0.9329], ["O", "2i", 0.3275, 0.205, 0.3382], ["O", "2i", 0.3403, 0.0954, 0.6414], ["O", "2i", 0.3503, 0.2261, 0.7781], ["O", "2i", 0.3706, 0.4921, 0.1381], ["O", "2i", 0.4082, 0.7401, 0.3426], ["O", "2i", 0.4232, 0.3402, 0.4641], ["O", "2i", 0.5039, 0.0938, 0.1742]], "relaxed_in": "r²SCAN", "starting_structure": "a measured one from the Crystallography Open Database"}, "values": {"refractive_index_at_long_wavelengths": 1.84, "electronic_permittivity": 3.4, "refractive_index_at_589_nm": 1.88, "refractive_index_at_589_nm_by_polarisation": {"at 46° from c": 1.87, "at 25° from a": 1.88, "at 48° from b": 1.89}, "birefringence_at_long_wavelengths": 0.018, "birefringence_at_589_nm": 0.019, "abbe_number": 35, "onset_of_direct_absorption_at_1_per_μm_eV": 4.98, "onset_above_band_gap_eV": 0.09, "onset_of_direct_absorption_at_10_per_μm_eV": 5.42, "direct_absorption_at_589_nm_per_μm": 0, "efficiency_of_an_ideal_solar_cell_0.5_μm_thick_by_direct_absorption_percent": 0.0}, "ground_state": {"method": "r²SCAN", "program": "dft", "energy_above_hull_meV_per_atom": 3, "magnetic_order": "none"}, "notes_on_the_results": {"notes": ["Every transition is moved up by 0.86 eV, which without the coupling would make the least direct gap 5.31 eV, as in HSE06. The coupling narrows r²SCAN's least direct gap by 0.38 eV, to 4.07 eV, which the shift makes 4.93 eV. It narrows r²SCAN's band gap by 0.38 eV, and the same change turns the 5.28 eV in HSE06 into 4.90 eV.", "Some polarisation reaches 1 per μm at 4.93 eV, and at 5.10 eV all of them do, a spread of 0.17 eV. The first polarisation lies at 17° from a and the last at 39° from b, 78° apart.", "Up to 12 eV, the mean ε₂, smoothed by 0.1 eV, has peaks of 2.9 at 6.1 eV and 3.6 at 8.0 eV.", "Without the coupling, by the same functional and shift, absorption would reach 1 per μm at 5.46 eV, which is 0.18 eV above its band gap of 5.28 eV; the spread between polarisations would be 0.24 eV; the index at 589 nm would be 1.85; the Abbe number would be 41.3; a film's efficiency would be 0.0%.", "The remaining notes are on the crystal's structure and ground state.", "The ground state's band edges weren't searched for again with spin–orbit coupling, so its gap with that may be too wide."]}, "run_times": {"this_property": ["r²SCAN single point, 2 runs (63 atoms): 18 s (12 k-points) and 19 s (50 k-points) on 16 vCPUs.", "HSE06 single point with band energies (63 atoms, 9 k-points, bands at 7 k-points): 31 s on 32 vCPUs (AMD EPYC).", "r²SCAN+SOC single point with band energies (63 atoms, 12 k-points, with a search for the band edges over many further k-points): 81 s on 16 vCPUs (Intel Xeon).", "r²SCAN+SOC single point with independent-particle optics (63 atoms, 8 k-points, 64-point k-mesh for the optics, 802 bands): 24 min on 16 vCPUs (Intel Xeon).", "r²SCAN single point with independent-particle optics, 2 runs (63 atoms, 401 bands): 1.7 min (24 k-points, 12-point k-mesh for the optics, k·p interpolation between the k-points) and 1.9 min (8 k-points, 64-point k-mesh for the optics) on 16 vCPUs (Intel Xeon).", "Together these used 8.3 vCPU-hours."]}}